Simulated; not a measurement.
{"formula": "NaCoO2", "space_group": "R-3m", "property": "spin–orbit splittings at the band edges", "method": {"name": "r²SCAN with spin–orbit coupling", "program": "dft", "known_error": "In our tests on 11 semiconductors with no atom heavier than tellurium, r²SCAN's split-off energies were typically 5% under the measured ones (in Carrier and Wei, arXiv:cond-mat/0403409), while its gaps are usually too narrow, and its spin splittings have had only one test against measurement (Sakano et al., arXiv:1205.3005)."}, "notes": ["The bands, and so the gap, were made self-consistent with spin–orbit coupling, with no atom moved.", "The crystal has an inversion, which with time reversal keeps every level twofold, so no band's spins are split.", "Coordinates of k are in the reciprocal axes of the conventional cell.", "The remaining notes are on the crystal's structure and ground state.", "In a compound of low-spin Fe, Co or Ni without moments, the gap in r²SCAN+U can be too wide as well as too narrow."], "structure": {"cell": {"a": 2.88, "c": 15.543}, "sites": [["Na", "3a", 0, 0, 0], ["Co", "3b", 0, 0, 0.5], ["O", "6c", 0, 0, 0.2305]], "relaxed_in": "r²SCAN+U (U = 2.3 eV on Co)", "starting_structure": "a calculated one from the Materials Project"}, "values": {"r²SCAN_gap_without_the_coupling_eV": 1.78, "r²SCAN_gap_with_the_coupling_eV": 1.77, "valence_top_at": "near k = (0.17, 0, 1.29)", "conduction_bottom_at": "near k = (0.27, 0, 1)", "valence_spin_splitting_meV": 0, "valence_spin_splitting_coefficient_α_eV_Å": 0, "conduction_spin_splitting_meV": 0, "conduction_spin_splitting_coefficient_α_eV_Å": 0}, "ground_state": {"method": "r²SCAN+U", "program": "dft", "energy_above_hull_meV_per_atom": 0, "magnetic_order": "none"}, "notes_on_the_results": {"notes": ["Without the coupling, neither edge is a threefold level that lies clear of the other bands, so no split-off energy is given."]}, "run_times": {"this_property": ["r²SCAN single point, 2 runs (4 atoms): 5 s (256 k-points) and 6 s (1,323 k-points) on 4 vCPUs (AMD EPYC).", "r²SCAN single point with band energies, 3 runs (4 atoms, 256 k-points): from 3 s (bands at 22 k-points) to 6 s (bands at 156 k-points) on 4 vCPUs (AMD EPYC), summing to 14 s.", "r²SCAN+SOC single point with band energies (4 atoms, 256 k-points, with a search for the band edges over many further k-points): 7 s on 4 vCPUs (AMD EPYC).", "Together these used 2.1 vCPU-minutes."]}}